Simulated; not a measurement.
{"formula": "C15H12FN3O2", "space_group": "P-1", "property": "orbital make-up of the electronic states", "method": {"name": "r²SCAN+rVV10, with Löwdin's projections of the states", "program": "our DFT code", "known_error": "In our tests on 61 crystals, our DFT code and VASP agreed within 0.05 eV on a centre and 1 point on a share nine times in ten, but another choice of orbitals often changes a share by 10 to 60% of itself, and typically moves a centre by 0.1 eV, or by 0.3 for an early metal's d and 0.7 for a metal's p."}, "notes": ["Our DFT code projects the states on free atoms' orbitals, made orthogonal by Löwdin's method, and our own script averages over energy, so counts and shares are approximate.", "A shell's centre is the mean energy of the middle 80% of its filled states, over all its element's atoms, and its marks are the means around their 10% and 90% points. Its count includes its share of the bonds, so a formally empty shell has one too.", "Energies are from the valence-band top, and states are counted down to −12 eV. A shell may have gaps between its marks, so its centre is a mean and needn't be a level. Weight in a distant band can pull a mark far out, and the centre too.", "The shares of the highest filled and the lowest empty state are means over any states that are degenerate with them. Those within 0.3 eV can differ, since a flatter band nearby can outweigh that state.", "The rest of the states lies in shells that aren't named, such as most elements' outer s, or in no orbital, as between the atoms.", "The remaining notes are on the crystal's structure and ground state.", "In a crystal of molecules, the gap in r²SCAN+rVV10 was typically 35 to 45% narrower than by G₀W₀ in our tests."], "caution": "Some of these results are doubtful; see the notes after them.", "structure": {"cell": {"a": 6.167, "b": 7.413, "c": 14.251, "alpha": 79.94, "beta": 84.9, "gamma": 86.43}, "sites": [["C", "2i", 0.0161, 0.3028, 0.1059], ["C", "2i", 0.0376, 0.6991, 0.7977], ["C", "2i", 0.1174, 0.2331, 0.2661], ["C", "2i", 0.1211, 0.332, 0.6442], ["C", "2i", 0.2199, 0.2456, 0.0699], ["C", "2i", 0.2446, 0.1523, 0.6442], ["C", "2i", 0.2727, 0.7096, 0.1377], ["C", "2i", 0.2977, 0.9006, 0.5667], ["C", "2i", 0.3221, 0.1667, 0.2332], ["C", "2i", 0.3722, 0.1772, 0.1347], ["C", "2i", 0.4052, 0.0851, 0.7076], ["C", "2i", 0.4387, 0.3464, 0.3876], ["C", "2i", 0.453, 0.194, 0.7805], ["C", "2i", 0.4666, 0.8258, 0.6264], ["C", "2i", 0.4819, 0.0827, 0.301], ["H", "2i", 0.1079, 0.3996, 0.5704], ["H", "2i", -0.0444, 0.3088, 0.6766], ["H", "2i", 0.0772, 0.2277, 0.3421], ["H", "2i", 0.0936, 0.8647, 0.4682], ["H", "2i", 0.0958, 0.7097, 0.1454], ["H", "2i", 0.1978, 0.6478, 0.7745], ["H", "2i", 0.196, 0.4211, 0.6834], ["H", "2i", 0.2568, 0.2561, -0.0067], ["H", "2i", 0.3051, 0.6961, 0.484], ["H", "2i", 0.3288, 0.7923, 0.0699], ["H", "2i", 0.3448, 0.5707, 0.1418], ["H", "2i", 0.5334, 0.1317, 0.1084], ["O", "2i", 0.3148, 0.2636, 0.8312], ["O", "2i", 0.3334, 0.7918, 0.2153], ["N", "2i", 0.1933, 0.0612, 0.5772], ["N", "2i", 0.2324, 0.8145, 0.5002], ["N", "2i", 0.375, 0.4874, 0.4063], ["F", "2i", 0.1372, 0.6357, 0.9552]], "relaxed_in": "r²SCAN+rVV10", "starting_structure": "a measured one from the Crystallography Open Database"}, "values": {"filled_shells": {"C 2p": {"electrons_per_atom": 2.6, "centre_eV": -5.19, "lower_mark_eV": -9.6, "upper_mark_eV": -1.4}, "H 1s": {"electrons_per_atom": 0.6, "centre_eV": -5.76, "lower_mark_eV": -10.0, "upper_mark_eV": -3.0}, "O 2p": {"electrons_per_atom": 4.4, "centre_eV": -3.97, "lower_mark_eV": -7.6, "upper_mark_eV": -1.3}, "N 2p": {"electrons_per_atom": 3.8, "centre_eV": -4.21, "lower_mark_eV": -9.1, "upper_mark_eV": -0.8}, "F 2p": {"electrons_per_atom": 5.3, "centre_eV": -5.94, "lower_mark_eV": -9.1, "upper_mark_eV": -3.1}}, "shares_within_0.3_eV_of_the_valence_band_top_percent": {"C 2p": 47, "N 2p": 44, "O 2p": 7, "H 1s": 1, "the rest": 2}, "shares_within_0.3_eV_of_the_conduction_band_bottom_percent": {"C 2p": 73, "N 2p": 20, "H 1s": 2, "F 2p": 1, "O 2p": 1, "the rest": 4}, "shares_of_the_highest_filled_state_percent": {"C 2p": 48, "N 2p": 41, "O 2p": 8, "H 1s": 1, "the rest": 2}, "shares_of_the_lowest_empty_state_percent": {"C 2p": 74, "N 2p": 19, "H 1s": 2, "O 2p": 1, "F 2p": 1, "the rest": 4}}, "ground_state": {"method": "r²SCAN+rVV10", "program": "our DFT code", "energy_above_hull_meV_per_atom": 256, "magnetic_order": "none"}, "notes_on_the_results": {"notes": ["What a shell has below the lowest energy that is counted, as in the 2s bands of N, O and F, is left out, so its count can be short. That limit may run through a band here, so the marks and centres of H 1s may depend on it.", "The remaining notes are on the crystal's structure and ground state.", "Its volume ends 8% smaller than in the measured structure from which it began. The calculation leaves out thermal and zero-point expansion."]}, "run_times": {"this_property": ["Our DFT code, r²SCAN+rVV10 single point with density of states (66 atoms, 48 k-points, 288-point k-mesh for the density of states): 1.9 min on 16 vCPUs (AMD EPYC)."]}}